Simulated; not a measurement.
{"formula": "C16H22N2", "space_group": "P-1", "property": "band gap under pressure", "method": {"name": "r²SCAN+rVV10, from cells of slightly less and more volume with the shape and atoms relaxed, at 0 K", "program": "dft", "known_error": "In our tests of r²SCAN on nine mostly stiff crystals without moments, the gap's dE/d ln V was on average 1.0 eV from the measured one and its dE/dP 7 meV per GPa, though a soft crystal's error per GPa can be many times that."}, "notes": ["Its molecules, chains or layers are only weakly bound to one another, so the modulus, and any slope per GPa, is rough.", "The remaining notes are on the crystal's structure and ground state.", "In a crystal of molecules, the gap in r²SCAN+rVV10 was typically 35 to 45% narrower than by G₀W₀ in our tests."], "caution": "Some of these results are doubtful; see the notes after them.", "values": {"gap_slope_with_pressure_meV_per_GPa": -71.8, "gap_slope_with_log_volume_eV": 0.89, "least_direct_gap_slope_with_log_volume_eV": 0.47, "hydrostatic_bulk_modulus_GPa": 12.4}, "structure": {"cell": {"a": 7.819, "b": 8.738, "c": 10.402, "alpha": 68.63, "beta": 75.64, "gamma": 80.46}, "sites": [["C", "2i", 0.0437, 0.2941, 0.3533], ["C", "2i", 0.0495, 0.7755, 0.8088], ["C", "2i", 0.0804, 0.31, 0.2078], ["C", "2i", 0.0749, 0.8071, 0.9345], ["C", "2i", 0.1473, 0.359, 0.4087], ["C", "2i", 0.1559, 0.8369, 0.6771], ["C", "2i", 0.2247, 0.3962, 0.1177], ["C", "2i", 0.2539, 0.8776, 0.9019], ["C", "2i", 0.2914, 0.4411, 0.3172], ["C", "2i", 0.2716, 0.3963, 0.7297], ["C", "2i", 0.2846, 0.0155, 0.7575], ["C", "2i", 0.304, 0.9414, 0.6412], ["C", "2i", 0.3292, 0.4598, 0.1732], ["C", "2i", 0.385, 0.2473, 0.8054], ["C", "2i", 0.3959, 0.9901, 0.2266], ["C", "2i", 0.4394, 0.1185, 0.7315], ["H", "2i", 0.0317, 0.1048, 0.0362], ["H", "2i", 0.0671, 0.6943, 0.0268], ["H", "2i", 0.1167, 0.3461, 0.5195], ["H", "2i", 0.1308, 0.9766, 0.2531], ["H", "2i", 0.1576, 0.8279, 0.4732], ["H", "2i", 0.1423, 0.3637, 0.7304], ["H", "2i", 0.1635, 0.1003, 0.7533], ["H", "2i", 0.2547, 0.4128, 0.0061], ["H", "2i", 0.2478, 0.8072, 0.241], ["H", "2i", 0.2464, 0.4918, 0.7782], ["H", "2i", 0.2611, 0.9227, 0.9856], ["H", "2i", 0.3034, 0.0397, 0.5392], ["H", "2i", 0.3143, 0.1886, 0.9136], ["H", "2i", 0.3367, 0.4524, 0.6194], ["H", "2i", 0.3762, 0.4908, 0.3578], ["H", "2i", 0.3601, 0.7783, 0.9017], ["H", "2i", 0.3705, 0.0911, 0.2689], ["H", "2i", 0.4421, 0.5253, 0.1042], ["H", "2i", 0.4192, 0.0477, 0.1112], ["H", "2i", 0.4318, 0.8678, 0.631], ["H", "2i", 0.4738, 0.1853, 0.6173], ["H", "2i", 0.5034, 0.2895, 0.8157], ["N", "2i", 0.1016, 0.7941, 0.5804], ["N", "2i", 0.2368, 0.898, 0.2826]], "relaxed_in": "r²SCAN+rVV10", "starting_structure": "a measured one from the Crystallography Open Database"}, "ground_state": {"method": "r²SCAN+rVV10", "program": "dft", "energy_above_hull_meV_per_atom": 94, "band_gap_eV": 3.43, "magnetic_order": "none"}, "notes_on_the_results": {"notes": ["With 2% less and more volume (steps of 0.02 in ln V), and the shape and atoms relaxed, the pressure changes by +0.27 and −0.22 GPa, which is a bulk modulus of 12.4 GPa. Each 1% of volume changes a by 0.38%, b by 0.16% and c by 0.45%, and the angles too.", "The r²SCAN+rVV10 gap changes by −18 meV when squeezed and by +18 meV when stretched, so dE/d ln V is 0.89 eV and dE/dP is −71.8 meV per GPa.", "The least direct gap changes by −9 meV when squeezed and by +10 meV when stretched, so its dE/d ln V is 0.47 eV and its dE/dP is −38.0 meV per GPa.", "A slope of under 1 eV in the volume is within the method's error, so even its sign is unsure.", "The remaining notes are on the crystal's structure and ground state.", "Its volume ends 7% smaller than in the measured structure from which it began. The calculation leaves out thermal and zero-point expansion."]}, "run_times": {"this_property": ["r²SCAN+rVV10 relaxation in a fixed cell, 11 runs (80 atoms, 75 k-points): from 31 s (4 steps) to 3.7 min (10 steps) on 16 vCPUs, summing to 24 min.", "r²SCAN+rVV10 single point with band energies, 3 runs (80 atoms, 18 k-points, bands at 66 k-points): 14 to 40 s each on 16 vCPUs, summing to 90 s.", "Together these used 6.9 vCPU-hours."]}}